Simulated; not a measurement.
{"formula": "KSc(SO4)2", "space_group": "P-3m1", "property": "relaxed structure and formation energy", "method": {"name": "r²SCAN", "program": "dft", "known_error": "On oxides and halides in our tests, it missed measured formation enthalpies by 0.07 eV per atom and volumes by 1% on average. Its competing phases and elements may have used any of our builds. Put on one zero, their energies agreed within 0.13 meV per atom in nine of ten, but about one magnetic run in fifty ended in another state."}, "notes": ["The hull is built from a list of measured and predicted phases of these elements, in the same method. Most of those were relaxed by a learned potential and then loosely by DFT, which in a few left the potential's cell as it was.", "In our tests the cohesive energies of 22 transition metals missed by 0.4 eV per atom on average, and a compound carries its elements' errors in proportion.", "A label such as O1 counts that element's sites, in the structure's order.", "The gap in r²SCAN is typically 20 to 30% too narrow, by our tests."], "caution": "Some of these results are doubtful; see the notes after them.", "structure": {"cell": {"a": 5.244, "c": 7.539}, "sites": [["K", "1a", 0, 0, 0], ["Sc", "1b", 0, 0, 0.5], ["S", "2d", "1/3", "2/3", 0.2626], ["O", "2d", "1/3", "2/3", 0.0712], ["O", "6i", 0.1805, 0.8195, 0.3323]], "relaxed_in": "r²SCAN", "before_relaxation": {"source": "a calculated one from the Materials Cloud three-dimensional crystals database, as copied in the data set Massive Atomic Diversity", "space_group": "P-3m1", "cell": {"a": 5.242, "c": 7.572}, "sites": [["K", "1a", 0, 0, 0], ["Sc", "1b", 0, 0, 0.5], ["S", "2d", "1/3", "2/3", 0.2641], ["O", "2d", "1/3", "2/3", 0.0723], ["O", "6i", 0.1796, 0.8204, 0.3337]]}}, "values": {"formation_energy_eV_per_atom": -2.198, "energy_above_hull_meV_per_atom": 13, "cohesive_energy_eV_per_atom": 4.99, "band_gap_eV": 4.69, "gap_is_direct": false, "least_direct_gap_eV": 4.74, "density_g_per_cm3": 2.55, "volume_Å3_per_atom": 14.96, "magnetic_order": "none", "dimensions_of_bonding": 3, "is_polar": false, "nearest_neighbours_Å": {"S–O": 1.44, "Sc–O": 2.07, "K–O": 2.99}, "neighbours": {"K": "12 O (6 at 2.99 and 6 at 3.07 Å)", "Sc": "6 O at 2.07 Å [ScO₆ octahedron, angles 87 to 93°]", "S": "4 O (1 at 1.44 and 3 at 1.48 Å)", "O1": "1 S at 1.44 Å and 3 K at 3.07 Å", "O2": "1 S at 1.48 Å, 1 Sc at 2.07 Å (S–O–Sc 163°) and 1 K at 2.99 Å"}, "shortest_distances_of_other_pairs_Å": {"K–Sc": 3.77}, "lowest_mixture_of_other_formulas": [{"formula": "Sc2(SO4)3", "space_group": "R-3c", "share_of_atoms": 0.708, "formation_energy_eV_per_atom": -2.247, "structure_is_from": "the Materials Project"}, {"formula": "K2SO4", "space_group": "Pnma", "share_of_atoms": 0.292, "formation_energy_eV_per_atom": -2.047, "structure_is_from": "the Materials Project"}], "energy_above_that_mixture_meV_per_atom": -9}, "measured": ["Measured on KSc(SO4)2 (monoclinic, KFe(SO4)2 type, C2/m): density 2.49 g/cm³ (directly measured density)."], "notes_on_the_results": {"notes": ["A learned potential took the relaxation's first steps, and DFT finished it. Its relaxation looked for no distortion of lower symmetry, except any that an order of spins or orbitals brings. A separate calculation of its harmonic phonons, in the same method, gave an imaginary mode. That may mean that the crystal would distort at 0 K. These values are for the structure as given.", "Through its 6 O, Sc shares corners with 6 S. Through its 4 O, S shares corners with 3 Sc. That count leaves out K.", "The formation energy is relative to bcc K, hcp Sc (ferromagnetic in r²SCAN, unlike the real metal; the moments lower that metal by about 40 meV per Sc atom), orthorhombic S₈ and O₂ molecules.", "The crystal lies 13 meV per atom above another structure of this formula, one from the Materials Project in space group C2/m. That structure has a formation energy of −2.211 eV per atom and 14.8 Å³ per atom, and is listed with 12 atoms in its primitive cell. On its own mesh of k-points, that structure's gap is 5.0 eV in r²SCAN.", "No moments survive from a start with parallel spins.", "The band gap is indirect, from M to Γ. The least direct gap lies at Γ."]}, "run_times": {"relaxation_and_ground_state": ["r²SCAN single point, 2 runs (12 atoms): 8 s (75 k-points, spin-polarised) and 10 s (240 k-points) on 4 vCPUs (AMD EPYC).", "r²SCAN relaxation (12 atoms, 75 k-points, 6 steps): 11 s on 4 vCPUs (AMD EPYC).", "r²SCAN single point with band energies, 2 runs (12 atoms, 75 k-points): 8 s (bands at 15 k-points) and 14 s (bands at 60 k-points) on 4 vCPUs (AMD EPYC).", "Together these used 3.4 vCPU-minutes."]}}